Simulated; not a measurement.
{"formula": "Sr2LaGaO5", "space_group": "Fmmm", "property": "point defect", "of": {"defect": "interstitial H"}, "method": {"name": "HSE06 supercell at one k-point, with the atoms held where r²SCAN left them after a search in PBEsol, and corrected for its size", "program": "VASP 6.6.1, with our DFT code for the band gap and the permittivities, and pydefect 0.10.1 for the correction", "known_error": "Hydrogen's levels were 0.09 eV from measured ones on average in eight semiconductors, though in wide gaps it came out deep where a shallow state is also seen."}, "notes": ["Charges from +1 to −1 were calculated, in a supercell of 72 atoms whose images lie 9.7 Å apart. There, at one mean-value k-point, away from Γ, VASP relaxed eleven defect structures with PBEsol, and then, with r²SCAN, the best at each charge that the defect held. A relaxation stops, often at its first step in the second functional, once it is predicted to gain under 4 meV more in the first or 8 meV in the second, and that gain is counted. One that runs out of steps may have up to 50 meV left. The size correction (after Kumagai and Oba) uses a static permittivity of 36 to 53 by axis.", "Only its likeliest places were calculated, so a lower one may have been missed. Only the nearest neighbours are listed, so longer bonds may be left out.", "The remaining notes are on the crystal's structure and ground state.", "The gap in r²SCAN is typically 20 to 30% too narrow, by our tests."], "caution": "Some of these results are doubtful; see the notes after them.", "values": {"host_band_gap_eV": 4.99, "stable_charges": [1, -1], "transition_levels": [{"charges": "+1/-1", "above_valence_band_eV": 3.39, "below_conduction_band_eV": 1.6}]}, "structure": {"cell": {"a": 9.583, "b": 9.702, "c": 11.353}, "sites": [["Sr", "8f", 0.25, 0.25, 0.25], ["Sr", "8g", 0.1734, 0, 0], ["La", "8h", 0, 0.3208, 0], ["Ga", "8i", 0, 0, 0.2486], ["O", "8e", 0.25, 0.25, 0], ["O", "16m", 0, 0.1474, 0.1463], ["O", "16n", 0.1429, 0, 0.356]], "relaxed_in": "r²SCAN", "starting_structure": "a calculated one from the Materials Project"}, "ground_state": {"method": "r²SCAN", "program": "our DFT code", "energy_above_hull_meV_per_atom": 4, "magnetic_order": "none"}, "notes_on_the_results": {"notes": ["VASP then ran HSE06 on four of the defect's structures and on the perfect cell, with the atoms held. Those are the states that were stable in r²SCAN or might become so, and the hybrid hasn't tested any other charge. The valence-band top is the perfect cell's highest level, moved by r²SCAN's step from its k-point to the true top, and the gap of 5.0 eV is HSE06's by our DFT code.", "As the Fermi level rises through the gap, the defect's charge goes from +1 to −1. (+1/−1) lies 3.39 eV above the valence-band top and 1.60 eV below the conduction-band bottom. It takes more than one electron at once (negative U), and there the charge 0 lies 1.06 eV higher.", "Counting from the valence-band top, the study from r²SCAN's energies, in the same gap, has (+1/−1) at 3.35 eV.", "At a charge of +1, it has 1 O at 0.97 Å. At a charge of −1, it has 1 Ga at 1.62 Å, 1 La at 2.21 Å and 1 Sr at 2.23 Å, and one O atom has moved 0.8 Å away from it.", "Much of the conduction-band bottom lies on La, whose 4f levels r²SCAN misplaces, so the defect's levels are less sure than usual.", "HSE06 often makes so wide a gap too narrow, by a few tenths of an eV or, in the widest, by over 2 eV, so levels may lie further from one edge or both than is given, and one just inside the true gap may be missed."]}, "run_times": {"this_property": ["Our DFT code, r²SCAN single point (18 atoms, 32 k-points): 14 s on 4 vCPUs (Intel Xeon).", "Our DFT code, HSE06 single point with band energies (18 atoms, 3×3×3 k-mesh, bands at 2 k-points): 72 s on 16 vCPUs (Intel Xeon).", "Our DFT code, r²SCAN single point with band energies (18 atoms, 75 k-points, bands at 4 k-points): 26 s on 4 vCPUs (Intel Xeon).", "Our DFT code, r²SCAN DFPT Γ-point phonons, permittivity and Born charges with their ground state (18 atoms, 32 k-points, further k-points of its own for the field's response): 35 s on 16 vCPUs (AMD EPYC).", "pydefect, finite-size charge corrections, 17 runs: 2 to 3 s each on 4 vCPUs, summing to 37 s.", "Its runs, timed or not, include those on the perfect crystal, and the semilocal search for the defect's structures."]}}